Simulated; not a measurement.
{"formula": "Hf3TiZn2", "space_group": "P4mm", "property": "electric field gradients and quadrupole couplings", "method": {"name": "r²SCAN", "program": "dft", "known_error": "In our tests on 74 crystals, 83 quadrupole couplings of various elements lay typically 10% from the measured ones, and within 25% four times in five, though small ones can be far off."}, "notes": ["The gradients are for atoms at rest. Vzz is the tensor's principal value of largest size. A coupling is the size of eQVzz/h, for the isotope's tabulated quadrupole moment Q (Stone, IAEA, INDC(NDS)-0833, 2021). A site's number counts its element's sites in the structure's order.", "Spin–orbit coupling is left out, which can move the gradients at and beside Hf. In our tests it moved some heavy elements' by next to nothing, and Bi's in Bi₂Se₃ by over half."], "caution": "Some of these results are doubtful; see the notes after them.", "structure": {"cell": {"a": 3.194, "c": 10.979}, "sites": [["Hf", "1a", 0, 0, 0], ["Hf", "1a", 0, 0, 0.3287], ["Hf", "1b", 0.5, 0.5, 0.5182], ["Ti", "1b", 0.5, 0.5, 0.8275], ["Zn", "1a", 0, 0, 0.6863], ["Zn", "1b", 0.5, 0.5, 0.1633]], "relaxed_in": "r²SCAN", "starting_structure": "a calculated one from the Open Quantum Materials Database"}, "values": {"sites": {"Hf1": {"Vzz_1e21_V_per_m2": 4.27, "asymmetry": 0.0, "isotope": "177Hf", "quadrupole_coupling_size_MHz": 348, "highest_NQR_line_MHz": 74.5}, "Hf2": {"Vzz_1e21_V_per_m2": 0.73, "asymmetry": 0.0, "isotope": "177Hf", "quadrupole_coupling_size_MHz": 59.3, "highest_NQR_line_MHz": 12.7}, "Hf3": {"Vzz_1e21_V_per_m2": 0.32, "asymmetry": 0.0, "isotope": "177Hf", "quadrupole_coupling_size_MHz": 26.3, "highest_NQR_line_MHz": 5.64}, "Ti": {"Vzz_1e21_V_per_m2": 0.27, "asymmetry": 0.0, "isotope": "49Ti", "quadrupole_coupling_size_MHz": 1.63, "highest_NQR_line_MHz": 0.349}, "Zn1": {"Vzz_1e21_V_per_m2": -1.72, "asymmetry": 0.0, "Vzz_axis": "along c", "isotope": "67Zn", "quadrupole_coupling_size_MHz": 5.08, "highest_NQR_line_MHz": 1.52}, "Zn2": {"Vzz_1e21_V_per_m2": -1.27, "asymmetry": 0.0, "Vzz_axis": "along c", "isotope": "67Zn", "quadrupole_coupling_size_MHz": 3.76, "highest_NQR_line_MHz": 1.13}}}, "ground_state": {"method": "r²SCAN", "program": "dft", "energy_above_hull_meV_per_atom": 10, "magnetic_order": "none"}, "notes_on_the_results": {"notes": ["At Hf1, Hf2, Hf3 and Ti, a coarser mesh of k-points may change the gradient by up to a quarter, or by 0.04 × 10²¹ V/m² where it is small."]}, "run_times": {"this_property": ["r²SCAN single point with electric field gradients (6 atoms, 3,380 k-points): 31 s on 16 vCPUs (AMD EPYC).", "r²SCAN single point with electric field gradients (6 atoms, 1,568 k-points): 52 s on 4 vCPUs (AMD EPYC).", "Together these used 12 vCPU-minutes."]}}